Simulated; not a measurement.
{"formula": "Ti4Co3Ir", "space_group": "R-3m", "property": "optical response and colour of a metal", "method": {"name": "r²SCAN", "program": "dft", "known_error": "In our tests on 21 metals, its reflectance near 633 nm missed the measured one by 4 percentage points in the median, but by 19 to 28 in copper, TiN and AuAl₂, and in an earlier test by 38 in VN."}, "notes": ["The spectrum is that of independent particles, without local fields or spin–orbit coupling. The free electrons' damping isn't calculated, but taken as 0.1 eV. The transitions between bands are smeared by 0.1 eV, and their lifetimes, which would smooth peaks and dips, are left out.", "A reflectance is a flat surface's at normal incidence, and the colour is that of its mirror reflection in daylight. They and ε are means over polarisations. The film is free-standing and has that mean ε, and the sunlight is AM1.5G. The sphere is far smaller than the wavelength, and a value for a range is a mean over photon energy.", "These are the figures of the magnetic order that is given, and can change much with that order. The plasma energy and colour can be far off if the moments are false.", "The lowest plasmon is taken as the first energy at which ε₁ rises through zero with an ε₂ under 2, or under 5 if that zero is sharp. The strongest peak of energy loss can lie far higher. Over 8 eV ε₁ often grazes zero, so the plasmon can be many eV wide, and another zero could have counted. Its energy hasn't been tested against measurement.", "The remaining notes are on the crystal's structure and ground state.", "r²SCAN can give a metal moments that are too large, or that the real one lacks, and can choose the wrong order."], "values": {"unscreened_plasma_energy_of_free_electrons_eV": 3.49, "polarisation_of_plasmon_and_onset": "none, as they are those of the mean ε", "lowest_plasmon_eV": 15.4, "interband_onset_eV": null, "reflectance_percent": {"450 nm": 54, "550 nm": 50, "633 nm": 47, "650 nm": 48}, "permittivity_at_633_nm": {"ε1": 14, "ε2": 18}, "interband_ε2": {"0.5 eV": 35, "0.75 eV": 24, "1 eV": 19, "1.25 eV": 18, "1.5 eV": 16, "2 eV": 18, "3 eV": 27, "5 eV": 12}, "colour_CIELAB": {"L*": 76, "a*": -1, "b*": -4, "C*": 4}, "sunlight_absorbed_by_an_opaque_piece_percent": 48, "daylight_through_a_10_nm_film_percent": 19, "width_of_hyperbolic_range_eV": 0.0, "absorption_of_a_small_sphere_in_water_um2_per_um3": {"400 to 700 nm": 7.5, "700 to 1350 nm": 4.9}, "mean_interband_ε2_from_800_to_2500_nm": 21}, "structure": {"cell": {"a": 4.272, "c": 20.971}, "sites": [["Ti", "6c", 0, 0, 0.1226], ["Ti", "6c", 0, 0, 0.3726], ["Co", "3a", 0, 0, 0], ["Co", "6c", 0, 0, 0.2499], ["Ir", "3b", 0, 0, 0.5]], "relaxed_in": "r²SCAN", "starting_structure": "a calculated one from the Alexandria database"}, "ground_state": {"method": "r²SCAN", "program": "dft", "energy_above_hull_meV_per_atom": 0, "magnetic_order": "ferromagnetic"}, "notes_on_the_results": {"notes": ["The free electrons' plasma energy is 3.49 eV (3.4 across c and 3.6 along c). The mean ε₁ first rises through zero at 0.89 eV, but with an ε₂ of 22 that is too damped to count as a plasmon. The lowest zero that is sharp, or has little loss, is the plasmon at 15.40 eV.", "Up to 8 eV, the mean ε₂ of the transitions between bands has a local peak of 27 at 3.0 eV. It is already over 1 at 0.3 eV, the lowest energy that is looked at, so no onset is given. A clear window, in which it stays under 1 just above the plasmon, is looked for only where the plasmon lies under 5 eV.", "The absorption of a small sphere of it in water has no strong, clear peak between 0.5 and 5 eV, but rises to 46 μm² per μm³ by 5 eV. The sphere's plasmon needs ε₁ near −3.5 and a small ε₂.", "From 3.36 eV to 3.60 eV, ε₁ is negative for one polarisation and positive for another. But to count as hyperbolic it has to be larger in size than ε₂ in both, and no such range is 0.05 eV wide. Within that stretch it comes nearest at 3.48 eV, where ε is −0.45 + 23i across c and 0.47 + 22i along c."]}, "run_times": {"this_property": ["r²SCAN single point with independent-particle optics (8 atoms, 864 k-points, 137 bands, k·p interpolation between the k-points, spin-polarised): 3.3 min on 4 vCPUs (AMD EPYC)."]}}